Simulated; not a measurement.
{"material": "amorphous Al₆₆Y₂₁Ta₁₃ oxide", "family": "silicate, aluminate and oxynitride glasses", "design": {"Al": 66, "Mg": 0, "Sr": 0, "La": 0, "Y": 21, "Sc": 0, "Ta": 13, "Ti": 0, "nitrogen": 0}, "nominal_atomic_percent": {"Al": 25.09, "Y": 7.99, "Ta": 4.94, "O": 61.98}, "method": "A learned potential (a NEP fitted to r²SCAN) cooled 16 melts of about 400 atoms from 3229 K at 7 K/ps in LAMMPS. Anions were kept from pairing in the melts, and any percentage of N in the name is of the anions. The densities and neighbours are the potential's, at 300 K, over the 16 that stayed amorphous. The mean coordination counts the anions around a cation, which lie within 2.4 Å of Al, 2.6 Å of Ta and 3 Å of Y. The neighbours are counted in the same way. The rest are means over small cells, which the potential quenched faster. r²SCAN in the DFT code relaxed the atoms without spin, in a cell whose volume the potential had set, and HSE06 was run on the result. A gap lies between a cell's highest filled and lowest empty levels at Γ, so tail and defect states count. The formation energy is from the elements' crystals and O₂ and N₂ molecules, with no correction. The quench is many orders of magnitude faster than any real melt's, and the glass has no hydrogen or pores, so a deposited film may be denser or lighter. This composition may crystallise or unmix when it is really melted.", "check_against_measurements": {"summary": "This method's density was compared with 56 measurements on bulk silicate, aluminate and oxynitride glasses, of which 23 were new after the potential's last refit. It was 4% low on average and 11% low at worst, in the only glass with Ta, and a change between two glasses was off by 3.7% (root mean square). Only one glass had Ti, and every one with nitrogen also had Mg, Sr, Sc, Y or La. The number density is the same quantity over the known mean mass, so it has the same errors. No deposited film was compared, and nor was any gap, formation energy or coordination number.", "properties": {"density": {"bar": "met", "least_change_taken_as_resolved": "8%"}, "number density": {"bar": "met", "least_change_taken_as_resolved": "8%"}}}, "density_g_per_cm3": {"mean": 4.391, "standard_error": 0.018}, "atoms_per_nm3": {"mean": 80.799, "standard_error": 0.273}, "mean_coordination": {"mean": 5.107, "standard_error": 0.017}, "formation_energy_ev_per_atom": {"mean": -3.249, "standard_error": 0.005}, "r2scan_gap_ev": {"mean": 4.198, "standard_error": 0.057}, "hse06_gap_ev": {"mean": 5.358, "standard_error": 0.055}, "each_glass_density_g_per_cm3": [4.387, 4.462, 4.34, 4.499, 4.41, 4.386, 4.461, 4.48, 4.364, 4.277, 4.467, 4.373, 4.424, 4.318, 4.351, 4.261], "neighbours": {"Al": {"O": {"number": 4.435, "distance_angstrom": 1.821}}, "Ta": {"O": {"number": 5.813, "distance_angstrom": 2.006}}, "Y": {"O": {"number": 6.783, "distance_angstrom": 2.379}}}, "small_cells": {"asked": 6, "relaxed": 6, "with_hse06": 6, "whose_relaxation_ended_early": 0, "with_crystalline_order": 0}, "run_times": ["a learned potential's quench at 7 K/ps in LAMMPS, 4 melts to a run, 4 runs (399 to 400 atoms): 4,718 to 4,867 s each on 4 vCPUs (AMD EPYC).", "a learned potential's quench of 6 small cells in LAMMPS (79 atoms): 290 s on 4 vCPUs (AMD EPYC).", "r²SCAN relaxation, 6 runs (79 atoms): 18 to 55 s each on 16 vCPUs (AMD EPYC, Intel Xeon).", "r²SCAN single point, 6 runs (79 atoms): 7 to 10 s each on 16 vCPUs (AMD EPYC, Intel Xeon).", "HSE06 single point, 6 runs (79 atoms): 12 to 28 s each on 16 vCPUs (AMD EPYC, Intel Xeon)."]}